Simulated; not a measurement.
{"property": "formation energy and charge levels of a defect in a 2D semiconductor or insulator", "host": "monolayer HfSe₂ (1T)", "formula": "HfSe2", "defect": "an interstitial of Fe inside the layer", "symbol": "Fe_i", "series": ["Interstitials in monolayer HfSe₂, with what is put in changing", "Monolayers with Fe as an interstitial, with the host changing"], "method": "Plane-wave PAW DFT in our DFT code, on a free-standing monolayer that repeats only in its plane, with no symmetry and no vibrations. r²SCAN+rVV10 made 83 rough relaxations in a cell of 36 sites at one k-point, from different sites, remade bonds, random moves and net spins, and from the lowest neutral shapes among 120 relaxations in a learned potential. The search had no starts from the learned potential PET-MAD. In 3,051 other cases its starts gave a neutral form over 0.1 eV (4% of a typical gap) below the other first starts' in 1.0%, and such a form of another defect in 2.4%. That test covered only neutral states. r²SCAN+rVV10 relaxed the lowest few at each charge in the main cell of 108 sites at Γ, and HSE06, which has no dispersion here, relaxed the lowest few of those, and each charge's shape at the next. r²SCAN+rVV10 also tried HSE06's lowest. rev-vdW-DF2 relaxed only r²SCAN+rVV10's lowest, or failing that HSE06's. Each of these three functionals has its own lattice, which is held. Forces were brought under 0.025 eV/Å. The charges from −2 to +2 were tried. The screened hybrid is a single point on HSE06's structure. It is r²SCAN with a share of exact exchange that follows the sheet's calculated screening, from 8% at short range to 100% at long range. Spin–orbit coupling is only in the values that name it, which are single points with any moment along the normal. Each listed charge's lowest state in the main cell was tested by our DFT code's search for lower electronic states. A charged cell is corrected to a lone defect by our own form of the dielectric-slab correction (after Komsa and others, Phys. Rev. X 4, 031044), with r²SCAN+rVV10's static polarisabilities and the far atoms' potentials.", "lab_check_and_known_error": "This kind missed its lab check for levels, sites and ionisation energies, and passed it for the type of doping. The levels were measured by tunnelling in Mo and W dichalcogenides on substrates, while these sheets are free, and are themselves uncertain by 0.1 to 0.35 eV. With spin–orbit shifts added, HSE06's one-electron levels missed 21 measured depths by 0.30 eV on average (14% of the gap, against a mark of 10%), mostly by being shallower, and ordered 87% of clearly different pairs rightly. Its charge transition levels missed 12 by 0.29 eV (15%), the screened hybrid's by 0.27 (14%), and both ordered only 55% rightly. HSE06 had the measured type of doping in 24 of 26 cases, and the site, shape or spin in 10 of 14, some of them measured on thicker crystals, and two hosts' ionisation energies missed by 3% on average. Before doubtful measurements were set aside those were 25 of 29, 10 of 15 and, for three hosts, 6%. No formation energy was checked against a measurement. In r²SCAN+rVV10, and mostly in Mo and W dichalcogenides, a cell about twice as large moved formation energies and levels by 0.02 eV on average (under 1% of the mean energy or gap), though a shallow carrier's can move by 0.2. In that functional VASP repeated 49 formation energies to 0.02 eV on average (0.7% of their mean size), and 99 levels to under 0.01 eV (0.3% of the gap). In 59 cases from across this kind, a search with three times the starts found an HSE06 state that was over 0.1 eV lower (4% of a typical gap) at 10 of 195 charges, by up to 0.85 eV, though at none in a Mo or W dichalcogenide.", "definitions": "A defect counts as named while its guests stay near their sites and no other atom leaves its own by most of a bond. Other defects of the same atoms, such as swaps, weren't searched in full. Charge transition levels are thermodynamic, between the lowest shapes and spins found at each charge, and include the weakly screened energy of charging a sheet in vacuum. Of the band gaps, only the screened hybrid's and G₀W₀'s have that energy too, so a level just beyond another method's edge (a negative depth) can be inside a free sheet's gap. The screened hybrid's depths can be a few tenths of an eV too large, as its gap is mostly wider than G₀W₀'s and lacks spin–orbit coupling. A substrate or a dielectric would narrow the gap, and make donors and acceptors shallower. A carrier spreads over the cell if its mean weight on the outer half of the atoms is over 60% of that on all. A charge that is only such a carrier isn't counted, and a method that doesn't hold a charge has no value for its levels. A defect that is positive at mid-gap acts as a donor, and one that is negative as an acceptor, while a neutral one may still be a deep trap. There two charges are given where a level lies within 0.1 eV, and a neutral defect's spread carrier counts as given up. The screening length is 2π times the in-plane polarisability. One-electron levels are Kohn–Sham eigenvalues above that method's valence band, aligned by the far atoms with no charge correction. They're among the ten bands on either side of the last filled one, less those that spread over the cell. Without spin or spin–orbit coupling each holds two electrons. HSE06's solid reservoirs have r²SCAN+rVV10's cells, which are scaled to its own minimum unless they hold layers, chains or molecules. In a limit that is rich in one of the host's elements, the monolayer sets the other's, and no further compound is considered. A method in which the monolayer is unstable against its elements has no such limits. Heights count from the bent sheet, and nearest atoms are in Å from the defect's middle, with z along the normal. Moments are Hirshfeld's. A small v is a vacancy.", "notes": ["The functionals differ over magnetic metals, and HSE06 suits them least, so formation energies from metallic Fe are less sure, though the levels don't rest on that. In HSE06, r²SCAN+rVV10 and rev-vdW-DF2 that metal has 2.9, 2.6 and 2.1 μB, and a cohesion of 3.3, 4.9 and 5.0 eV an atom.", "In HSE06 and r²SCAN+rVV10 neutral Fe_i is metastable, since the same atoms are lower as another defect, which is described at the end. No barrier between them was calculated, and no other neutral value is of that form.", "Fe_i(0) has another spin within 0.05 eV in HSE06, so its spin is undecided.", "Fe_i(0) has opposed moments in HSE06, which favours them, so it may be a broken-symmetry stand-in for the true spin state. Its largest moment is 2.9 μB there, and 2.8 in r²SCAN+rVV10.", "At the charge +2, HSE06 didn't hold a further hole at the defect, though a run held it with the same atoms as another defect.", "At the charge -1, HSE06 didn't hold a further electron at the defect.", "At the charge -2, HSE06 didn't hold a further electron at the defect."], "host_values": {"lattice_constants_Å": {"HSE06": [3.771], "r²SCAN+rVV10": [3.755], "rev-vdW-DF2": [3.75]}, "bonds_in_HSE06_Å": {"Hf–Se": [2.68]}, "band_gap_eV": {"HSE06": 1.36, "screened hybrid": 2.06, "r²SCAN+rVV10": 0.95, "rev-vdW-DF2": 0.57, "r²SCAN+rVV10 with spin–orbit coupling": 0.78, "G₀W₀ from r²SCAN, on HSE06's structure": 2.03}, "valence_band_from_the_vacuum_eV": {"HSE06": -6.14, "screened hybrid": -6.49, "r²SCAN+rVV10": -5.9, "rev-vdW-DF2": -5.69, "r²SCAN+rVV10 with spin–orbit coupling": -5.71}, "static_screening_length_in_r²SCAN+rVV10_Å": 133.8, "formation_energy_eV_per_formula_unit": {"HSE06": -4.65, "r²SCAN+rVV10": -4.4, "rev-vdW-DF2": -3.82}}, "formation_energy_when_neutral_eV": {"caution": "Some of these results are doubtful; see the notes after them.", "from bcc Fe": {"HSE06": 1.19, "r²SCAN+rVV10": 1.59, "rev-vdW-DF2": 1.51}, "notes_on_the_results": {"caution": ["A carrier spreads over the cell, so this value depends on the cell's size. In r²SCAN+rVV10 it moves by +0.08 eV from Γ to the zone's boundary. At the charge 0 the same atoms were 0.1 eV lower as another defect, in HSE06, which isn't counted."]}}, "energy_released_as_the_free_neutral_atom_joins_the_sheet_eV": {"HSE06": 2.15, "r²SCAN+rVV10": 3.3, "rev-vdW-DF2": 3.52}, "charge_with_the_Fermi_level_at_mid_gap": {"HSE06": "+1", "screened hybrid": "+1", "r²SCAN+rVV10": "+1", "rev-vdW-DF2": "+1 or 0"}, "charges_stable_within_the_gap": {"HSE06": [1, 0], "screened hybrid": [1, 0]}, "charge_transition_levels": [{"transition": "(+1/0)", "caution": "Some of these results are doubtful; see the notes after them.", "from_the_vacuum_eV": {"HSE06": -5.03, "screened hybrid": -5.04, "r²SCAN+rVV10": -5.17, "rev-vdW-DF2": -5.37, "r²SCAN+rVV10 with spin–orbit coupling": -5.16}, "above_the_valence_band_eV": {"HSE06": 1.1, "screened hybrid": 1.45, "r²SCAN+rVV10": 0.73, "rev-vdW-DF2": 0.33, "r²SCAN+rVV10 with spin–orbit coupling": 0.56}, "below_the_conduction_band_eV": {"HSE06": 0.26, "screened hybrid": 0.6, "r²SCAN+rVV10": 0.23, "rev-vdW-DF2": 0.24, "r²SCAN+rVV10 with spin–orbit coupling": 0.23}, "notes_on_the_results": {"caution": ["A carrier spreads over the cell, so this is a shallow, band-like level whose depth is mostly set by the cell's size, above all in the screened hybrid. In r²SCAN+rVV10 it moves by +0.05 eV from Γ to the zone's boundary. At the charge +1 the same atoms were 0.8 eV lower as another defect, in r²SCAN+rVV10's rough search, though against the neutral state the counted one then gained most of that in the main cell. At the charge 0 the same atoms were 0.1 eV lower as another defect, in HSE06, which isn't counted."]}}], "agreement_of_the_methods": "HSE06, r²SCAN+rVV10 and rev-vdW-DF2 agree on the sign of the formation energy from the elements, and span 0.40 eV, or 25% of the largest. HSE06, screened hybrid, r²SCAN+rVV10 and rev-vdW-DF2 agree on its charge at mid-gap, though a level lies close to there. From the vacuum, the 4 functionals' (+1/0) levels span 0.34 eV, or 25% of HSE06's gap.", "states": [{"charge": 1, "method": "HSE06", "net_spin_μB": 3, "structure": "One Fe lies 1.52 Å from the sheet's middle plane, in line with a site of Se on the sheet's far side along the normal, with 4 Se at 2.37 (×3) and 2.81 Å and 3 Hf at 2.77 Å.", "largest_moments_μB": ["Fe 2.91", "Se 0.07", "Se 0.05", "Se 0.05", "Se 0.05"], "Bader_charges_e": ["Fe +0.49"], "one_electron_levels_in_the_gap_eV": {"HSE06": [], "r²SCAN+rVV10 with spin–orbit coupling": []}, "charge_correction_eV": 0.47, "nearest_atoms": ["Fe 0.00 0.00 -1.65", "Se 2.05 -1.18 -1.75", "Se -2.05 -1.18 -1.75", "Se 0.00 2.36 -1.75", "Hf 2.02 1.17 -0.15", "Hf 0.00 -2.33 -0.15", "Hf -2.02 1.17 -0.15", "Se 0.00 0.00 1.16"]}, {"charge": 0, "method": "HSE06", "net_spin_μB": 2, "structure": "One Fe lies 1.50 Å from the sheet's middle plane, in line with a site of Se on the sheet's far side along the normal, with 4 Se at 2.37 (×3) and 2.80 Å and 3 Hf at 2.76 Å. The sheet bends by 0.1 Å across the cell.", "largest_moments_μB": ["Fe 2.91", "Hf -0.08", "Hf -0.08", "Hf -0.08", "Se 0.05"], "Bader_charges_e": ["Fe +0.47"], "electrons_spread_over_the_cell": 1, "one_electron_levels_in_the_gap_eV": {"HSE06": [], "r²SCAN+rVV10 with spin–orbit coupling": []}, "nearest_atoms": ["Fe 0.00 0.00 -1.63", "Se 2.05 -1.18 -1.76", "Se 0.00 2.36 -1.76", "Se -2.05 -1.18 -1.76", "Hf 2.02 1.17 -0.15", "Hf -2.02 1.17 -0.15", "Hf 0.00 -2.33 -0.15", "Se 0.00 0.00 1.17"], "next_states_found": [{"higher_by_eV": {"HSE06": 0.01}, "net_spin_μB": 4, "structure": "One Fe lies 1.53 Å from the sheet's middle plane, in line with a site of Se on the sheet's far side along the normal, with 4 Se at 2.37 (×3) and 2.84 Å and 3 Hf at 2.77 Å."}]}], "the_same_neutral_atoms_as_another_defect": {"lower_by_eV": {"HSE06": 0.05, "r²SCAN+rVV10": 0.12}, "method": "HSE06", "net_spin_μB": 2, "structure": "One Fe lies 0.44 Å beyond the sheet's outer plane of atoms, in line with a site of Se on the sheet's far side along the normal, with 3 Se at 2.38 Å and 3 Hf at 2.87 Å."}, "run_times": ["r²SCAN+rVV10 single point in our DFT code (36 atoms): 17 s on 4 vCPUs (AMD EPYC).", "r²SCAN+rVV10 rough relaxations of the search, up to eight in turn, in our DFT code, 19 runs (37 atoms): 127 to 2,452 s each on 4 vCPUs (AMD EPYC 9755).", "relaxations with a learned potential, and not DFT (37 atoms): 6 s on one shared H100.", "r²SCAN+rVV10 single point in our DFT code, 4 runs (108 to 109 atoms): 94 to 368 s each on 16 vCPUs (AMD EPYC, AMD EPYC 9755, AMD EPYC 9845).", "r²SCAN+rVV10 relaxation in our DFT code, 8 runs (109 atoms): 210 to 879 s each on 16 vCPUs (AMD EPYC 9755, Intel Xeon 6975P-C).", "r²SCAN+rVV10 relaxation in our DFT code, in which at least one calculation stopped for want of memory, 3 runs (109 atoms): 521 to 935 s each on 16 vCPUs (AMD EPYC 9755, Intel Xeon 6975P-C).", "r²SCAN+rVV10 relaxation in our DFT code, 3 runs (109 atoms): 20 to 31 s each on one H100.", "HSE06 single point in our DFT code (108 atoms): 14 s on one H200.", "HSE06 relaxation in our DFT code, 14 runs (109 atoms): 25 to 66 s each on one H100.", "r²SCAN+rVV10 search for a lower electronic state in our DFT code, 3 runs (109 atoms): 892 to 1,357 s each on 16 vCPUs (AMD EPYC 9755, Intel Xeon 6975P-C).", "HSE06 search for a lower electronic state in our DFT code, 3 runs (109 atoms): 59 to 76 s each on one H100.", "screened hybrid single point in our DFT code (108 atoms): 45 s on one H200.", "screened hybrid single point with a search for a lower electronic state in our DFT code, 2 runs (109 atoms): 206 to 327 s each on one H100.", "rev-vdW-DF2 single point in our DFT code (108 atoms): 38 s on 16 vCPUs (AMD EPYC).", "rev-vdW-DF2 relaxation with a search for a lower electronic state in our DFT code, 2 runs (109 atoms): 509 to 848 s each on 16 vCPUs (AMD EPYC 9755).", "r²SCAN+rVV10 spin–orbit single point in our DFT code (108 atoms): 25 s on one H200.", "r²SCAN+rVV10 spin–orbit single point with a search for a lower electronic state in our DFT code, 2 runs (109 atoms): 64 to 209 s each on one H100."]}